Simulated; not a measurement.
{"film": "amorphous In–Ga–Zn oxide (In:Ga:Zn = 1:3:2)", "defect": "one added H", "method": "Plane-wave PAW DFT in VASP 6.6.1, with the potentials In_d, Ga_d_GW, Zn, O and H, at 450 eV, in a periodic amorphous cell of about 72 metal atoms, made self-consistent at the one k-point (¼, ¼, ¼). Each run begins with a rough one in PBEsol, which in a charged cell gives a BRMIX warning, as it starts from neutral atoms. Every run is a single point at a structure that r²SCAN relaxed in our DFT code, in a cell that a learned potential had quenched. A defect's structure is a minimum from a search about one site. It needn't be the lowest there, nor its charge the stable one. The cell has one defect for about 100 O, and a uniform background cancels any charge. Its O are matched to the perfect film's by the least movement, which also names any vacant site, and a distance from the defect is from the nearest of that site and its H. r²SCAN and LAK are meta-GGAs, and HSE06 is a screened hybrid. A shift is a core electron's binding energy, as XPS sees it, less its element's mean in the perfect cell. An initial-state shift has no hole, and is that of the depth of r²SCAN's 1s level, for the metals too. A shift with the hole comes from the cost in total energy of taking an electron from one atom's O 1s, In 3d, Ga 2p or Zn 2p shell and out of the cell, while the valence electrons relax, without spin, and the atoms and the other core electrons are held. That cost less the 1s level's depth is set against its mean over eight O, or two atoms of that metal, drawn at random from the perfect cell, and the difference is added to the initial-state shift. A defect's cell is aligned with the perfect one on the levels of the half of the atoms that lie furthest from the defect. The atoms described are any hydroxyl's O, the nearest metal to any H on metal and, where electrons are trapped, the nearby metal or pair of metals whose spheres gain most s electrons in r²SCAN. Beside an H, those must also match the metals that hold the electrons in our DFT code. If that leaves no O or no metal, the most changed one is added, which is that within 4 Å whose 1s level the defect moves most, up or down. In, Ga and Zn count as bonded to O within 2.65, 2.35 and 2.5 Å, and to H within 2.45, 2.2 and 2.25, and H to O within 1.3.", "film's_making": "The film is modelled by 8 cubic, periodic and stoichiometric cells of 168 atoms, with no surface and no hydrogen of their own. A learned potential cooled each from a melt, at 10 K/ps from 1,900 to 700 K, at no pressure. r²SCAN relaxed the cells to zero pressure, though a cube keeps a shear stress of about 1 GPa, and aged them: it put a vacancy (neutral, and +2) or a proton at each O, or a hydride beside each metal atom, relaxed, undid that and relaxed again, and kept any form that was over 0.04 eV lower with no O–O or metal–metal bond. A wider search can still find lower ones. A sputtered or ALD film isn't made so, and its structure may differ.", "known_errors": "An initial-state shift can have the wrong sign beside a defect: in our first 450 or so defects, r²SCAN's hole added 0.4 to 1.0 eV at a hydroxyl, and took 0.3 to 1.0 eV from a metal with trapped electrons, 0.2 ± 0.1 from a hydride's metal and 0.1 ± 0.2 from an O beside a vacancy. Beside a charged defect that was alone, with no free carriers, the shifts would be roughly 0.2 eV higher for each positive charge and lower for each negative one, which can be 100% of them, and that isn't added. The few drawn atoms leave the zero of the shifts with a hole unsure by about 0.04 eV, or 8% of a shift of 0.5 eV. In five defects' cells, a cutoff of 600 eV or four k-points moved r²SCAN's shifts by at most 0.01 eV, or 2% of their mean size. Between gases, such shifts were within about 5% of those of PySCF with all electrons, though each metal had only two or three gases. No larger cell was tried, and no second code has repeated a film.", "lab_check": "Against hydroxyls' measured O 1s shifts in eight crystalline hydroxides and oxyhydroxides, r²SCAN's were 14% (0.16 eV) off on average, mostly too small, which passes our bar of 25%. LAK's and HSE06's were 12% off. In amorphous InGaZnO₄, ZnGa₂O₄ and ZnAl₂O₄, seven separations of O 1s from a metal's line, less the same in that metal's own oxide, were 92% (0.23 eV) off in r²SCAN, which misses that bar, though the sources themselves scatter by 0.1 to 0.3 eV. The shifts of metal–metal bonds in GaSe and InSe had the right sign and were 33% too small, but are too few for a test. No shift at a vacancy or a hydride was checked.", "series": "XPS shifts: added H atoms in amorphous In–Ga–Zn oxide (In:Ga:Zn = 1:3:2)", "cell": {"name": "cell 7, site 80", "atoms_with_no_defect": "In12 Ga36 Zn24 O96", "side_Å": 12.93, "film's_density_g/cm³": 5.48}, "charge": "−1", "hydrogen_is": "a hydroxyl", "atoms_within_4_Å_of_the_defect_or_described_below,_by_their_numbers_in_this_cell,_xyz_in_Å": "H 168: 0.00 0.00 0.00; O 86: 0.60 0.78 0.09; O 113: -1.31 -1.17 0.31; Ga 23: -0.62 2.29 0.25; In 6: 2.30 0.56 -1.21; In 9: -0.57 -1.42 2.29; O 80: 2.27 -1.63 -0.74; Ga 44: -1.40 -2.57 -0.88; O 100: 0.91 0.41 -2.90; O 125: 1.06 -0.25 2.95; O 144: -0.85 2.33 2.09; Zn 54: 2.62 0.49 2.08; O 137: 0.79 -2.92 1.52; Zn 64: -3.32 -0.91 0.03; Ga 29: -2.40 1.96 -1.53; O 153: -0.56 -2.41 -2.48; Ga 16: 2.46 -2.55 0.88; Ga 35: 0.44 -1.24 -3.49; O 106: 3.61 0.96 0.49; O 97: -2.25 -0.43 3.04; O 158: 0.54 3.78 0.16; O 134: -1.87 1.18 -3.15; O 161: -3.71 0.90 -0.64", "about_this_form": ["A wider search in r²SCAN has since found a lower form at this site and charge.", "Its H is bonded as at charge +1, and metals nearby trap the two further electrons. Except in Ga-rich films with no In, such forms nearly always lie over their site's form at +1 in HSE06, even with the Fermi level at the conduction edge."], "atoms": [{"line": "O 1s of atom 86", "is": "a hydroxyl's O", "neighbours_(and_how_many_O_each_metal_has)": "Ga at 1.95 Å (3 O), In at 2.15 Å (6 O); H at 0.988 Å", "from_the_defect_Å": 0.99, "in_the_perfect_film": "Ga at 1.82 Å (4 O), Zn at 2.04 Å (4 O), In at 2.07 Å (5 O)", "moved_from_there_Å": 0.46, "initial-state_shift_in_r²SCAN_eV": 0.3, "of_which_the_change_from_the_perfect_film_eV": 0.75, "shift_with_the_hole_eV": {"r²SCAN": 0.7, "LAK": 0.81, "HSE06": 0.68}}, {"line": "Ga 2p of atom 29", "is": "a metal with a share of the trapped electrons", "neighbours": "O at 1.87, 1.91 and 1.97 Å; nearest metal Ga at 2.54 Å", "from_the_defect_Å": 3.46, "in_the_perfect_film": "O at 1.81, 1.84, 1.84 and 1.88 Å; nearest metal Zn at 3.08 Å", "moved_from_there_Å": 0.35, "s_electrons_gained_in_r²SCAN": 0.1, "initial-state_shift_in_r²SCAN_eV": 0.26, "of_which_the_change_from_the_perfect_film_eV": 0.19, "shift_with_the_hole_eV": {"r²SCAN": -0.16, "LAK": -0.17, "HSE06": -0.18}}, {"line": "Ga 2p of atom 23", "is": "a metal with a share of the trapped electrons", "neighbours": "O at 1.85, 1.89 and 1.95 Å; nearest metal Ga at 2.54 Å", "from_the_defect_Å": 2.38, "in_the_perfect_film": "O at 1.82, 1.82, 1.87 and 1.92 Å; nearest metal Zn at 2.80 Å", "moved_from_there_Å": 0.61, "s_electrons_gained_in_r²SCAN": 0.07, "initial-state_shift_in_r²SCAN_eV": -0.06, "of_which_the_change_from_the_perfect_film_eV": 0.2, "shift_with_the_hole_eV": {"r²SCAN": -0.51, "LAK": -0.51, "HSE06": -0.56}}], "other_atoms_within_4_Å": {"columns": "the atom (and its neighbours), its distance from the defect in Å, its initial-state shift in r²SCAN, and the change in that from the perfect film, in eV", "rows": ["O 113 (InGaZn) 1.78 -0.12 0.54", "In 6 (6 O, was 5 O) 2.66 -0.43 -0.24", "In 9 (5 O) 2.76 -0.20 0.24", "O 80 (In2Ga) 2.90 -0.32 0.04", "Ga 44 (4 O) 3.05 -0.18 0.21", "O 100 (InGa2) 3.07 0.03 0.00", "O 125 (InGaZn) 3.15 -0.17 0.16", "O 144 (GaZn2) 3.24 -0.63 -0.31", "Zn 54 (4 O) 3.38 0.17 0.15", "O 137 (In2Ga) 3.38 -0.43 0.14", "Zn 64 (4 O) 3.45 -0.08 0.23", "O 153 (Ga2Zn) 3.51 0.17 0.12", "Ga 16 (4 O) 3.65 -0.11 0.25", "Ga 35 (4 O) 3.73 0.03 0.09", "O 106 (In2GaZn) 3.76 -0.37 -0.47", "O 97 (InGaZn) 3.81 -0.35 0.10", "O 158 (InGaZn2, was Ga2Zn) 3.82 -0.23 -0.34", "O 134 (Ga2Zn) 3.84 0.11 0.03", "O 161 (Ga2Zn) 3.87 0.37 -0.18"]}, "initial-state_shifts_in_r²SCAN_of_the_cell's_95_O_other_than_a_hydroxyl's": {"mean_change_from_the_perfect_film_of_the_12_within_4_Å_eV": -0.01, "greatest_eV": {"here": 0.77, "at_the_same_sites_in_the_perfect_film": 0.91}, "number_over_+0.8_eV": {"here": 0, "at_the_same_sites_in_the_perfect_film": 1}}, "rough_addition_to_the_shifts_beside_the_defect_if_it_were_alone,_with_no_background_or_free_carriers,_as_a_point_charge_in_the_film's_calculated_static_permittivity_eV": -0.23, "mean_seconds_for_one_hole_on_16_vCPUs,_with_the_last_two_starting_from_r²SCAN's_orbitals": {"the start in PBEsol": 278, "r²SCAN": 491, "LAK": 442, "HSE06": 2810}, "run_times": ["r²SCAN ground state, with core levels and field gradients, in VASP, 2 runs (168 to 169 atoms): 728 to 778 s each on 16 vCPUs (AMD EPYC, Intel Xeon).", "single points with a core hole in r²SCAN, then LAK, then HSE06, in VASP, 3 runs (169 atoms): 3,909 to 4,226 s each on 16 vCPUs (AMD EPYC, Intel Xeon).", "LAK ground state, with core levels and field gradients, in VASP (169 atoms): 652 s on 16 vCPUs (Intel Xeon).", "HSE06 ground state, with core levels and field gradients, in VASP (169 atoms): 3,197 s on 16 vCPUs (AMD EPYC)."]}